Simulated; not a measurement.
{"material": "Ba₀.₅Pb₀.₅TiO₃/KNb₀.₇₅Sb₀.₂₅O₃ on PbSnO₃(001)", "family": "junctions of perovskite oxides", "design": {"substrate": "PbSnO3", "face": "001", "first": "Ba0.5Pb0.5TiO3", "second": "KNb0.75Sb0.25O3"}, "junction": "Ba₀.₅Pb₀.₅TiO₃/KNb₀.₇₅Sb₀.₂₅O₃ on PbSnO₃(001)", "structure": "perovskite", "substrate": "PbSnO₃", "face": "(001)", "method": {"program": "dft", "version": "0.2.0 for most permittivities and relaxations of superlattices", "settings": "PAW at 520 eV. Each layer is relaxed in r²SCAN as a strained bulk crystal. Its band edges are those of a dielectric-dependent hybrid, which is PBE0 with its share of exact exchange set once to the inverse of the layer's electronic permittivity in r²SCAN. r²SCAN adds the shifts from a finer k-mesh and from spin–orbit coupling. The potentials at the atoms of an r²SCAN superlattice line up the two layers, whose middles are held while the interfaces relax, and the barriers are the mean of its two interfaces'."}, "check_against_measurements": {"summary": "The barrier for holes was compared with five measured junctions (Schafranek et al., 2011; Treske et al., 2015; Baniecki et al., 2017; Kim et al., 2019; Hoffmann et al., 2026), which are too few for a verdict. Two of the five are photoemission values that their authors think 0.3 and 0.4 eV too small, and two more junctions were left out since laboratories disagree. Its mean error was 0.58 eV in a value, more than the measured values' mean size of 0.34 eV, and 0.43 eV in a change between two junctions, which beats predicting no change (0.73 eV) only through one of the five. Two barriers calculated as 1.1 eV were measured as 0.16 and 0.30 eV, and one calculated as −0.54 eV as 0.15 eV. HSE06, which hadn't been chosen beforehand, did better on the same five, with 0.37 eV in a value and 0.16 eV in a change. The barrier for electrons did worse than predicting no change, with a mean error of 1.2 eV on six junctions, whose values were derived from valence offsets and gaps, or from tunnelling fits that their authors call underestimates (Kim et al., 2017 and 2019; Cho et al., 2021). Alloys and the gaps are unchecked.", "properties": {"barrier for holes": {"bar": "missed, with too few cases, an error in a change of 0.43 eV, against a bar of 0.35 and 0.73 for predicting no change, and an error in a value of 0.58 eV, against a bar of 0.17", "least_change_taken_as_resolved": "0.75 eV"}}, "failed": {"barrier for electrons": "an error in a change of 0.83 eV, against a bar of 0.13 and 0.27 for predicting no change"}}, "warnings": "An alloy is one small ordered cell, the interfaces are undoped, and the atoms don't vibrate. Whether a layer could be grown, or would relax its strain, separate or take another structure, is untested. Each bulk layer keeps a centre of inversion, so a ferroelectric is calculated unpolarised. The superlattice's free planes can polarise. In five junctions with a titanate, barring their moves in the plane changed the r²SCAN line-up by up to 0.05 eV. Relaxed in the DFT code's r²SCAN, eleven alloys' lattice constants lay from 0.1% below to 0.8% above the interpolated ones, so an alloy's strains can be out by that much. Two B cations in equal amounts are in rock-salt order, whose gap may be far from a random alloy's. The layers share an AO plane at one interface and a BO₂ plane at the other, and the barriers are the mean of the two. Those planes leave no charge even where the cations' valences differ, so any electron gas is left out.", "definitions": "The barrier for electrons is the second layer's conduction edge less the first's, and that for holes is the first's valence edge less the second's. Of the four methods, the last is the result, and the only one that the check against measurements speaks of. The substrate only sets the lattice in the plane. Strain is positive under tension, against a lattice that in an alloy is interpolated linearly between calculated ones.", "barriers_from_the_first_layer_into_the_second_eV": {"r²SCAN": {"electrons": -0.141, "holes": 0.093}, "HSE06": {"electrons": -0.358, "holes": 0.354}, "dielectric-dependent hybrid": {"electrons": -0.163, "holes": 0.503}, "that hybrid with spin–orbit coupling": {"electrons": -0.148, "holes": 0.512}}, "calculated_alignment": "staggered (type II)", "layers": [{"material": "Ba₀.₅Pb₀.₅TiO₃", "is_an_ordered_model_of_an_alloy": true, "strains_along_the_cell_vectors_in_the_plane_percent": [2.73, 2.73], "principal_strains_in_the_plane_percent": [2.73, 2.73], "strain_along_the_growth_percent": -1.88, "mean_bonds_A": {"Ti–O": 2.006}, "mean_B_O_B_angles_degrees": {"in the plane": 179.3, "across the plane": 180.0}, "electronic_permittivity_r2scan": 6.78, "share_of_exact_exchange": 0.147, "orbitals_of_the_edges_r2scan": {"valence": {"O 2p": 0.768, "Pb 6s": 0.231}, "conduction": {"Ti 3d": 0.998}}, "gap_eV": {"r²SCAN": 1.929, "HSE06": 2.758, "dielectric-dependent hybrid": 2.68, "that hybrid with spin–orbit coupling": 2.653}, "structure_before_relaxing_A": {"symbols": ["O", "O", "O", "O", "O", "O", "O", "O", "O", "O", "O", "O", "Ti", "Ti", "Ti", "Ti", "Ba", "Pb", "Ba", "Pb"], "cell": [[5.759, 0.0, 0.0], [0.0, 5.759, 0.0], [0.0, 0.0, 7.80193]], "positions": [[1.295775, 1.583725, -0.195026], [4.175275, 1.295775, 0.195026], [1.583725, 4.463225, -0.195026], [4.463225, 4.175275, 0.195026], [0.287983, 0.0, 1.950482], [2.591517, 2.8795, 1.950482], [1.295775, 1.583725, 4.09599], [4.175275, 1.295775, 3.705939], [1.583725, 4.463225, 4.09599], [4.463225, 4.175275, 3.705939], [-0.287983, 0.0, 5.851447], [3.167483, 2.8795, 5.851447], [0.0, 0.0, 0.0], [2.8795, 2.8795, 0.0], [0.0, 0.0, 3.900965], [2.8795, 2.8795, 3.900965], [2.8795, 0.0, 1.950482], [0.0, 2.8795, 1.950482], [2.8795, 0.0, 5.851447], [0.0, 2.8795, 5.851447]]}, "structure_after_relaxing_A": {"symbols": ["O", "O", "O", "O", "O", "O", "O", "O", "O", "O", "O", "O", "Ti", "Ti", "Ti", "Ti", "Ba", "Pb", "Ba", "Pb"], "cell": [[5.759, 0.0, 0.0], [0.0, 5.759, 0.0], [0.0, 0.0, 7.779558]], "positions": [[1.430519, 1.448983, 7.778975], [4.328516, 1.449017, 0.000478], [1.430484, 4.309983, 7.77908], [4.328481, 4.310017, 0.000583], [0.000582, -5.9e-05, 1.94489], [2.879172, 2.87945, 1.94489], [1.430519, 1.448983, 3.890362], [4.328516, 1.449017, 3.889301], [1.430484, 4.309983, 3.890257], [4.328481, 4.310017, 3.889196], [5.758418, 5.9e-05, 5.834669], [2.879828, 2.87955, 5.834669], [-0.0, 0.0, -0.0], [2.8795, 2.8795, 0.0], [-0.0, 0.0, 3.889779], [2.8795, 2.8795, 3.889779], [2.879261, 6.8e-05, 1.94489], [-0.001217, 2.879834, 1.94489], [2.879739, -6.8e-05, 5.834669], [0.001217, 2.879166, 5.834669]]}}, {"material": "KNb₀.₇₅Sb₀.₂₅O₃", "is_an_ordered_model_of_an_alloy": true, "strains_along_the_cell_vectors_in_the_plane_percent": [2.11, 2.11], "principal_strains_in_the_plane_percent": [2.11, 2.11], "strain_along_the_growth_percent": -0.79, "mean_bonds_A": {"Nb–O": 2.016, "Sb–O": 2.019}, "mean_B_O_B_angles_degrees": {"in the plane": 180.0, "across the plane": 180.0}, "electronic_permittivity_r2scan": 5.18, "share_of_exact_exchange": 0.193, "orbitals_of_the_edges_r2scan": {"valence": {"O 2p": 1.0}, "conduction": {"Nb 4d": 1.0}}, "gap_eV": {"r²SCAN": 1.881, "HSE06": 2.754, "dielectric-dependent hybrid": 3.02, "that hybrid with spin–orbit coupling": 3.017}, "structure_before_relaxing_A": {"symbols": ["O", "O", "O", "O", "O", "O", "O", "O", "O", "O", "O", "O", "Nb", "Nb", "Nb", "Sb", "K", "K", "K", "K"], "cell": [[5.759, 0.0, 0.0], [0.0, 5.759, 0.0], [0.0, 0.0, 7.876701]], "positions": [[1.295775, 1.583725, -0.196922], [4.175275, 1.295775, 0.196922], [1.583725, 4.463225, -0.196922], [4.463225, 4.175275, 0.196922], [0.287944, 0.0, 1.969175], [2.591556, 2.8795, 1.969175], [1.295775, 1.583725, 4.135272], [4.175275, 1.295775, 3.741429], [1.583725, 4.463225, 4.135272], [4.463225, 4.175275, 3.741429], [-0.287944, 0.0, 5.907526], [3.167444, 2.8795, 5.907526], [0.0, 0.0, 0.0], [2.8795, 2.8795, 0.0], [0.0, 0.0, 3.938351], [2.8795, 2.8795, 3.938351], [2.8795, 0.0, 1.969175], [0.0, 2.8795, 1.969175], [2.8795, 0.0, 5.907526], [0.0, 2.8795, 5.907526]]}, "structure_after_relaxing_A": {"symbols": ["O", "O", "O", "O", "O", "O", "O", "O", "O", "O", "O", "O", "Nb", "Nb", "Nb", "Sb", "K", "K", "K", "K"], "cell": [[5.759, 0.0, 0.0], [0.0, 5.759, 0.0], [-2.7e-05, -8.8e-05, 7.912969]], "positions": [[1.439887, 1.439808, 7.912963], [4.31908, 1.439937, 3.3e-05], [1.439893, 4.318975, 7.912936], [4.319087, 4.319104, 6e-06], [3.4e-05, -4.7e-05, 1.978331], [2.87946, 2.879504, 1.976824], [1.437807, 1.437782, 3.956489], [4.321161, 1.437785, 3.95645], [1.437812, 4.321127, 3.956519], [4.321166, 4.32113, 3.95648], [5.75894, -4.1e-05, 5.934638], [2.879513, 2.879408, 5.936145], [0.0, -0.0, -0.0], [2.8795, 2.8795, -0.0], [-1.3e-05, -4.4e-05, 3.956485], [2.879487, 2.879456, 3.956485], [2.87949, -3.6e-05, 1.973402], [-2.2e-05, 2.879447, 1.973409], [2.879483, -5.2e-05, 5.939567], [-4e-06, 2.879465, 5.939561]]}}], "superlattice": {"thicknesses_A": {"Ba₀.₅Pb₀.₅TiO₃": 21.4, "KNb₀.₇₅Sb₀.₂₅O₃": 25.7}, "atoms_held": [1, 3, 6, 8, 11, 14, 17, 20, 23, 26, 29, 31, 34, 36, 39, 42, 45, 48, 51, 53, 56, 59, 63, 66, 70, 73, 76, 79, 82, 85, 89, 92, 95, 98, 102, 105, 108, 111, 115, 118], "structure_before_relaxing_A": {"symbols": ["O", "O", "O", "O", "O", "O", "O", "O", "O", "O", "O", "O", "O", "O", "O", "O", "O", "O", "O", "O", "O", "O", "O", "O", "O", "O", "O", "O", "O", "O", "O", "O", "O", "Ti", "Ti", "Ti", "Ti", "Ti", "Ti", "Ti", "Ti", "Ti", "Ti", "Ti", "Ba", "Ba", "Ba", "Pb", "Pb", "Pb", "Ba", "Ba", "Pb", "Pb", "Pb", "O", "O", "O", "O", "O", "O", "O", "O", "O", "O", "O", "O", "O", "O", "O", "O", "O", "O", "O", "O", "O", "O", "O", "O", "O", "O", "O", "O", "O", "O", "O", "O", "O", "O", "O", "O", "O", "O", "O", "Nb", "Nb", "Nb", "Nb", "Nb", "Nb", "Nb", "Nb", "Nb", "Nb", "Sb", "Sb", "Sb", "K", "K", "K", "K", "K", "K", "K", "K", "K", "K", "K", "K", "K"], "cell": [[5.759, 0.0, 0.0], [0.0, 5.759, 0.0], [-8.8e-05, -0.000286, 47.110934]], "positions": [[1.430431, 1.448697, 47.110351], [1.430519, 1.448983, 7.778975], [1.430519, 1.448983, 15.558533], [4.328516, 1.449017, 7.780036], [4.328516, 1.449017, 15.559594], [1.430396, 4.309697, 47.110456], [1.430484, 4.309983, 7.77908], [1.430484, 4.309983, 15.558638], [4.328481, 4.310017, 7.780141], [4.328481, 4.310017, 15.559699], [0.000582, 5.758941, 1.94489], [0.000582, -5.9e-05, 9.724448], [0.000582, -5.9e-05, 17.504006], [2.879172, 2.87945, 1.94489], [2.879172, 2.87945, 9.724448], [2.879172, 2.87945, 17.504006], [1.430519, 1.448983, 3.890362], [1.430519, 1.448983, 11.66992], [1.430519, 1.448983, 19.449478], [4.328516, 1.449017, 3.889301], [4.328516, 1.449017, 11.668859], [4.328516, 1.449017, 19.448417], [1.430484, 4.309983, 3.890257], [1.430484, 4.309983, 11.669815], [1.430484, 4.309983, 19.449373], [4.328481, 4.310017, 3.889196], [4.328481, 4.310017, 11.668754], [4.328481, 4.310017, 19.448312], [5.758418, 5.9e-05, 5.834669], [5.758418, 5.9e-05, 13.614227], [2.879828, 2.87955, 5.834669], [2.879828, 2.87955, 13.614227], [2.879828, 2.87955, 21.393785], [0.0, 0.0, -0.0], [0.0, 0.0, 7.779558], [0.0, 0.0, 15.559116], [2.8795, 2.8795, 7.779558], [2.8795, 2.8795, 15.559116], [0.0, 0.0, 3.889779], [0.0, 0.0, 11.669337], [0.0, 0.0, 19.448895], [2.8795, 2.8795, 3.889779], [2.8795, 2.8795, 11.669337], [2.8795, 2.8795, 19.448895], [2.879261, 6.8e-05, 1.94489], [2.879261, 6.8e-05, 9.724448], [2.879261, 6.8e-05, 17.504006], [5.757783, 2.879834, 1.94489], [5.757783, 2.879834, 9.724448], [5.757783, 2.879834, 17.504006], [2.879739, 5.758932, 5.834669], [2.879739, -6.8e-05, 13.614227], [0.001217, 2.879166, 5.834669], [0.001217, 2.879166, 13.614227], [0.001217, 2.879166, 21.393785], [1.439907, 1.439874, 23.372021], [1.43988, 1.439786, 31.28499], [1.439853, 1.439698, 39.197959], [4.319073, 1.439915, 23.37206], [4.319046, 1.439827, 31.285029], [4.319019, 1.439739, 39.197998], [4.31908, 1.439937, 3.3e-05], [1.439913, 4.319041, 23.371994], [1.439886, 4.318953, 31.284963], [1.439859, 4.318865, 39.197932], [4.31908, 4.319082, 23.372033], [4.319053, 4.318994, 31.285002], [4.319026, 4.318906, 39.197971], [4.319087, 4.319104, 6e-06], [2.7e-05, -6.9e-05, 25.350358], [0.0, -0.000157, 33.263327], [-2.7e-05, -0.000245, 41.176296], [2.879453, 2.879482, 25.348851], [2.879426, 2.879394, 33.26182], [2.879399, 2.879306, 41.174789], [1.4378, 1.43776, 27.328516], [1.437773, 1.437672, 35.241485], [1.437746, 1.437584, 43.154454], [4.321154, 1.437763, 27.328477], [4.321127, 1.437675, 35.241446], [4.3211, 1.437587, 43.154415], [1.437805, 4.321105, 27.328546], [1.437778, 4.321017, 35.241515], [1.437751, 4.320929, 43.154484], [4.321159, 4.321108, 27.328507], [4.321132, 4.32102, 35.241476], [4.321105, 4.320932, 43.154445], [-4e-05, 2.5e-05, 21.393696], [5.758933, -6.3e-05, 29.306665], [5.758906, -0.000151, 37.219634], [5.758879, -0.000239, 45.132603], [2.879506, 2.879386, 29.308172], [2.879479, 2.879298, 37.221141], [2.879452, 2.87921, 45.13411], [-7e-06, -2.2e-05, 23.372027], [-3.4e-05, -0.00011, 31.284996], [-6.1e-05, -0.000198, 39.197965], [2.879493, 2.879478, 23.372027], [2.879466, 2.87939, 31.284996], [2.879439, 2.879302, 39.197965], [2.8795, 2.8795, -0.0], [-2e-05, -6.6e-05, 27.328512], [-4.7e-05, -0.000154, 35.241481], [-7.4e-05, -0.000242, 43.15445], [2.87948, 2.879434, 27.328512], [2.879453, 2.879346, 35.241481], [2.879426, 2.879258, 43.15445], [2.879483, -5.8e-05, 25.345429], [2.879456, -0.000146, 33.258398], [2.879429, -0.000234, 41.171367], [-2.9e-05, 2.879425, 25.345436], [-5.6e-05, 2.879337, 33.258405], [5.758917, 2.879249, 41.171374], [2.879503, 1.4e-05, 21.398625], [2.879476, -7.4e-05, 29.311594], [2.879449, -0.000162, 37.224563], [2.879422, -0.00025, 45.137532], [-1.1e-05, 2.879443, 29.311588], [-3.8e-05, 2.879355, 37.224557], [-6.5e-05, 2.879267, 45.137526]]}, "structure_after_relaxing_A": {"symbols": ["O", "O", "O", "O", "O", "O", "O", "O", "O", "O", "O", "O", "O", "O", "O", "O", "O", "O", "O", "O", "O", "O", "O", "O", "O", "O", "O", "O", "O", "O", "O", "O", "O", "Ti", "Ti", "Ti", "Ti", "Ti", "Ti", "Ti", "Ti", "Ti", "Ti", "Ti", "Ba", "Ba", "Ba", "Pb", "Pb", "Pb", "Ba", "Ba", "Pb", "Pb", "Pb", "O", "O", "O", "O", "O", "O", "O", "O", "O", "O", "O", "O", "O", "O", "O", "O", "O", "O", "O", "O", "O", "O", "O", "O", "O", "O", "O", "O", "O", "O", "O", "O", "O", "O", "O", "O", "O", "O", "O", "Nb", "Nb", "Nb", "Nb", "Nb", "Nb", "Nb", "Nb", "Nb", "Nb", "Sb", "Sb", "Sb", "K", "K", "K", "K", "K", "K", "K", "K", "K", "K", "K", "K", "K"], "cell": [[5.759, 0.0, 0.0], [0.0, 5.759, 0.0], [-8.8e-05, -0.000286, 47.110934]], "positions": [[1.383814, 1.411107, 47.150106], [1.430519, 1.448983, 7.778975], [1.361021, 1.417585, 15.568833], [4.328516, 1.449017, 7.780036], [4.26404, 1.475223, 15.574066], [1.383779, 4.347287, 47.150211], [1.430484, 4.309983, 7.77908], [1.360986, 4.341381, 15.568938], [4.328481, 4.310017, 7.780141], [4.264005, 4.283811, 15.574171], [-0.053321, 5.758941, 1.943887], [0.000582, -5.9e-05, 9.724448], [-0.001193, -5.9e-05, 17.514002], [2.748309, 2.87945, 1.944038], [2.879172, 2.87945, 9.724448], [2.840205, 2.87945, 17.513103], [1.354188, 1.415423, 3.876162], [1.430519, 1.448983, 11.66992], [1.461561, 1.497034, 19.464277], [4.251668, 1.469936, 3.90384], [4.328516, 1.449017, 11.668859], [4.407805, 1.436579, 19.457918], [1.354153, 4.343543, 3.876057], [1.430484, 4.309983, 11.669815], [1.461526, 4.261932, 19.464172], [4.251633, 4.289098, 3.903735], [4.328481, 4.310017, 11.668754], [4.40777, 4.322455, 19.457814], [5.749918, 5.9e-05, 5.851782], [5.758418, 5.9e-05, 13.614227], [2.764861, 2.87955, 5.831349], [2.879828, 2.87955, 13.614227], [2.921809, 2.87955, 21.41869], [0.189042, 0.0, -0.057427], [-0.0, 0.0, 7.779558], [0.134003, -0.0, 15.577413], [2.8795, 2.8795, 7.779558], [3.043957, 2.8795, 15.574403], [0.135733, 0.0, 3.855089], [0.0, 0.0, 11.669337], [-0.152601, -0.0, 19.4725], [3.094483, 2.8795, 3.91003], [2.8795, 2.8795, 11.669337], [2.693898, 2.8795, 19.467204], [2.963589, 6.8e-05, 1.934242], [2.879261, 6.8e-05, 9.724448], [2.876537, 6.8e-05, 17.554263], [6.051478, 2.879834, 1.981684], [5.757783, 2.879834, 9.724448], [5.821625, 2.879834, 17.45666], [2.922999, 5.758932, 5.84549], [2.879739, -6.8e-05, 13.614227], [0.197919, 2.879166, 5.886288], [0.001217, 2.879166, 13.614227], [-0.107438, 2.879167, 21.16853], [1.410894, 1.425421, 23.367882], [1.43988, 1.439786, 31.28499], [1.40022, 1.417372, 39.201826], [4.295852, 1.465458, 23.373596], [4.319046, 1.439827, 31.285029], [4.277571, 1.464477, 39.197506], [4.259472, 1.466712, -0.005781], [1.4109, 4.333494, 23.367855], [1.439886, 4.318953, 31.284963], [1.400226, 4.341191, 39.201799], [4.295859, 4.293539, 23.373569], [4.319053, 4.318994, 31.285002], [4.277578, 4.294168, 39.197479], [4.259479, 4.29233, -0.005808], [-0.015992, -6.9e-05, 25.349614], [0.0, -0.000157, 33.263327], [-0.032783, -0.000245, 41.179128], [2.861917, 2.879482, 25.364889], [2.879426, 2.879394, 33.26182], [2.854296, 2.879306, 41.167558], [1.441167, 1.432998, 27.334438], [1.437773, 1.437672, 35.241485], [1.440157, 1.432742, 43.143268], [4.326609, 1.43962, 27.334142], [4.321127, 1.437675, 35.241446], [4.319138, 1.445902, 43.160935], [1.441172, 4.325866, 27.334468], [1.437778, 4.321017, 35.241515], [1.440162, 4.325771, 43.143298], [4.326614, 4.319251, 27.334172], [4.321132, 4.32102, 35.241476], [4.319143, 4.312617, 43.160965], [5.75151, 2.5e-05, 21.41311], [5.758896, -6.3e-05, 29.307563], [5.758906, -0.000151, 37.219634], [5.758924, -0.000239, 45.135929], [2.877656, 2.879386, 29.309403], [2.879479, 2.879298, 37.221141], [2.829655, 2.87921, 45.10156], [0.177475, -2.2e-05, 23.374116], [-3.4e-05, -0.00011, 31.284996], [0.17356, -0.000198, 39.209775], [3.044807, 2.879478, 23.378005], [2.879466, 2.87939, 31.284996], [3.05073, 2.879302, 39.190293], [3.044848, 2.8795, -0.075698], [0.014652, -6.6e-05, 27.332707], [-4.7e-05, -0.000154, 35.241481], [0.024113, -0.000242, 43.17543], [2.89063, 2.879434, 27.333656], [2.879453, 2.879346, 35.241481], [2.893559, 2.879258, 43.126381], [2.935268, -5.8e-05, 25.373511], [2.879456, -0.000146, 33.258398], [2.934788, -0.000234, 41.184903], [0.044937, 2.879425, 25.369903], [-5.6e-05, 2.879337, 33.258405], [5.799093, 2.879249, 41.186069], [2.886609, 1.4e-05, 21.38993], [2.885495, -7.4e-05, 29.316472], [2.879449, -0.000162, 37.224563], [2.925523, -0.00025, 45.097535], [0.00211, 2.879443, 29.316181], [-3.8e-05, 2.879355, 37.224557], [0.047981, 2.879267, 45.120238]]}}, "run_times": ["r²SCAN relaxation of a strained layer in the DFT code, 4 runs (20 atoms): 23 to 38 s each on 16 vCPUs (AMD EPYC, Intel Xeon).", "r²SCAN bands and permittivity of a strained layer in the DFT code (20 atoms): 158 s on 16 vCPUs (AMD EPYC).", "r²SCAN, HSE06, dielectric-dependent hybrid and spin–orbit levels of a strained layer in the DFT code, 2 runs (20 atoms): 225 to 240 s each on 16 vCPUs (Intel Xeon).", "r²SCAN bands and permittivity of a strained layer in the DFT code (20 atoms): 507 s on 16 vCPUs (Intel Xeon).", "r²SCAN relaxation of the superlattice (120 atoms): 313 s on 16 vCPUs (Intel Xeon)."]}